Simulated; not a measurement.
{"formula": "Cu2CdSiSe4", "space_group": "Pmn2_1", "property": "surface energy and band edges", "of": {"face": "(0 1 0)", "termination": "2 Se, with 2 Cu at 0.12 Å beneath it as cut"}, "method": {"name": "r²SCAN on a slab, with HSE06 for the band edges that are marked so", "program": "dft", "known_error": "In our tests on ten faces, ionisation energies were on average 0.4 eV off in HSE06 and 0.8 in r²SCAN, and up to 1.1 and 1.7 too low (MgO), and seven faces' affinities 0.3 and 0.4 eV off on average, and up to 0.9 and 1.2; the surface energy is untested."}, "notes": ["The cut breaks 7.6 Cu–Se (2.44 Å) bonds per nm², for the two new faces together.", "The slab is bare and stoichiometric. A learned potential (PET-OMat) chose its cut and starting positions, from which r²SCAN relaxed it, with its middle held. A reconstruction may have been missed.", "The remaining notes are on the crystal's structure and ground state.", "r²SCAN puts Cu's and Ag's filled d levels too high, so such a compound's gap is typically 0.6 to 1.1 eV too narrow, and can close."], "structure": {"cell": {"a": 8.016, "b": 6.809, "c": 6.569}, "sites": [["Cu", "4b", 0.2521, 0.1755, 0], ["Cd", "2a", 0, 0.6514, 0.0052], ["Si", "2a", 0, 0.3218, 0.5073], ["Se", "2a", 0, 0.2924, 0.1576], ["Se", "2a", 0, 0.6474, 0.6003], ["Se", "4b", 0.2277, 0.1572, 0.635]], "relaxed_in": "r²SCAN", "starting_structure": "a calculated one from the Materials Project", "slab": {"atoms": 48, "thickness_A": 20.4, "surface_cell": {"a": 6.57, "b": 8.02, "gamma": 90.0}}}, "values": {"surface_energy_J_per_m2": 0.19, "ionisation_energy_eV": 4.98, "electron_affinity_eV": 4.19, "ionisation_energy_hse06_eV": 5.57, "electron_affinity_hse06_eV": 4.0, "gap_at_face_eV": 0.8, "tensile_surface_stress_averaged_over_directions_N_per_m": 0.3, "outer_atoms_move_out_from_slab_middle_A": {"Se": 0.06}}, "ground_state": {"method": "r²SCAN", "program": "dft", "energy_above_hull_meV_per_atom": 0, "magnetic_order": "none"}, "run_times": {"this_property": ["The learned potential PET-OMat, first guess at the structure, which DFT may not use (16 atoms): 11 s on 4 vCPUs (AMD EPYC).", "The learned potential PET-OMat, screening and relaxations of candidate slabs, 3 runs (at most 128 atoms): from 63 s (1 face) to 5.0 min (14 faces) on 16 vCPUs, summing to 9.4 min.", "r²SCAN relaxation in a fixed cell, 6 runs (cell with vacuum): from 35 s (32 atoms, 12 k-points, 4 steps) to 3.2 min (96 atoms, 8 k-points, 5 steps) on 16 vCPUs (AMD EPYC), summing to 10 min.", "r²SCAN single point, 7 runs (cell with vacuum): from 28 s (32 atoms, 15 k-points) to 2.7 min (96 atoms, 10 k-points) on 16 vCPUs (AMD EPYC), summing to 7.5 min.", "r²SCAN single point, 5 runs: from 41 s (16 atoms, 100 k-points) to 66 s (16 atoms, 110 k-points) on 4 vCPUs (AMD EPYC), summing to 4.4 min.", "r²SCAN single point with band energies, 3 runs (cell with vacuum): from 79 s (48 atoms, 20 k-points, bands at 16 k-points) to 6.3 min (96 atoms, 10 k-points, bands at 14 k-points) on 16 vCPUs (AMD EPYC), summing to 9.2 min.", "r²SCAN single point with band energies (16 atoms, 54 k-points, bands at 1 k-point): 29 s on 4 vCPUs (AMD EPYC).", "HSE06 single point with band energies (16 atoms, 54 k-points, bands at 1 k-point): 76 s on 16 vCPUs (AMD EPYC).", "HSE06 single point, 2 runs (32 atoms, 6 k-points, cell with vacuum): 8.6 to 34 min each on 16 vCPUs (AMD EPYC).", "HSE06 single point (64 atoms, 3 k-points, cell with vacuum): 3.1 h on 32 vCPUs (AMD EPYC).", "Together these used 122 vCPU-hours.", "These runs were for 3 cuts of its faces together."]}}